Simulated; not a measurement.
{"formula": "K2ReCl4F2", "space_group": "I4/mmm", "property": "electric field gradients and quadrupole couplings", "method": {"name": "r²SCAN+rVV10", "program": "dft", "known_error": "In our tests on 74 crystals, none a known magnet or with a U, 83 quadrupole couplings lay typically 10% from the measured ones, but small ones can be far off, and in four salts with nearly degenerate d orbitals Fe's Mössbauer splittings were mostly 1.6 to 3 times too large."}, "notes": ["The gradients are for atoms at rest. Vzz is the tensor's principal value of largest size. A coupling is the size of eQVzz/h, for the isotope's tabulated quadrupole moment Q (Stone, IAEA, INDC(NDS)-0833, 2021). The gradients are calculated with harder PAW data than usual, which can change the gradients at elements other than Re by about a tenth.", "Spin–orbit coupling is left out, which can move the gradients at and beside Re. In our tests it moved some heavy elements' by next to nothing, and Bi's in Bi₂Se₃ by over half.", "The gradients are those of the magnetic state, whose order, uneven filling of the orbitals or slight distortion can give a site a gradient or an asymmetry that the structure's symmetry forbids. Where it makes a site's atoms differ, the largest is given. An NQR line leaves out the hyperfine field of that order, which would split it.", "The remaining notes are on the crystal's structure and ground state.", "Without a U, the gap in r²SCAN+rVV10 of a compound with moments on an open d shell can be several times too narrow.", "The magnetic orders were compared without spin–orbit coupling, which is strong on Re, and can change which is lowest.", "r²SCAN+rVV10 can choose the wrong magnetic order, or give one to a crystal that really has none."], "values": {"sites": {"K": {"Vzz_1e21_V_per_m2": -0.34, "asymmetry": 0.0, "isotope": "39K", "quadrupole_coupling_size_MHz": 0.489, "highest_NQR_line_MHz": 0.244}, "Re": {"Vzz_1e21_V_per_m2": -21.1, "asymmetry": 0.0, "Vzz_axis": "along c (towards a neighbouring F)", "isotope": "187Re", "quadrupole_coupling_size_MHz": 990, "highest_NQR_line_MHz": 297}, "Cl": {"Vzz_1e21_V_per_m2": 12.9, "asymmetry": 0.05, "isotope": "35Cl", "quadrupole_coupling_size_MHz": 25.5, "highest_NQR_line_MHz": 12.8}, "F": {"Vzz_1e21_V_per_m2": 10.1, "asymmetry": 0.0}}}, "structure": {"cell": {"a": 6.816, "c": 8.786}, "sites": [["K", "4d", 0, 0.5, 0.25], ["Re", "2a", 0, 0, 0], ["Cl", "8h", 0.2452, 0.2452, 0], ["F", "4e", 0, 0, 0.2217]], "relaxed_in": "r²SCAN+rVV10", "starting_structure": "a calculated one, made by putting other elements into a structure from the Materials Project or the Crystallography Open Database and relaxing it with the learned potential PET-OMat"}, "ground_state": {"method": "r²SCAN+rVV10", "program": "dft", "energy_above_hull_meV_per_atom": 36, "magnetic_order": "antiferromagnetic"}, "notes_on_the_results": {"notes": ["By Löwdin's projections, Re's d orbitals hold 5.09 electrons, and dxy + dx²−y² − (dxz + dyz)/2 − dz² is +0.15, with z along the axis of Vzz. These counts move charge from anions to cations, so they compare only between sites with like neighbours, and to about 0.03 electron. A positive imbalance makes Vzz more positive, but uneven p orbitals, which aren't counted, often outweigh it."]}, "run_times": {"this_property": ["r²SCAN+rVV10 single point with electric field gradients (18 atoms, 96 k-points, spin-polarised, 800 eV cutoff): 40 s on 16 vCPUs (AMD EPYC).", "r²SCAN+rVV10 single point (18 atoms, 96 k-points, spin-polarised): 12 s on 16 vCPUs (AMD EPYC).", "Together these used 14 vCPU-minutes."]}}